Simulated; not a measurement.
{"formula": "Cs2SO4", "space_group": "Pnma", "property": "the optical frequencies, with the atoms that move in each", "method": {"name": "lattice dynamics at Γ, starting from the crystal as relaxed in rVV10", "program": "VASP 6.6.1", "run_in": "rVV10", "as_run": ["VASP calculated the vibrations at Γ from displacements in rVV10, for the relaxed crystal."], "in_general": "The harmonic frequencies at the zone centre of the primitive cell are calculated in the ground state's own method and magnetic order, for a metal or an insulator. They leave out the longitudinal shift, anharmonicity and the rest of the zone, so they can't show that a crystal is stable. Against 15 or more crystals' measurements, r²SCAN's and HSE06's highest frequency was typically 2 or 3% off, more if soft. Our DFT code gives the force constants, or VASP the forces on displaced atoms, from which our own scripts take them. The scripts impose the crystal's symmetry and the acoustic sum rule, and find the modes."}, "notes": ["VASP calculated the vibrations at Γ from displacements in rVV10, for the relaxed crystal."], "values": {"lowest_optical_vibration_at_Γ_in_cm⁻¹": 41, "highest_vibration_at_Γ_without_the_longitudinal_shift_in_cm⁻¹": 1053}, "structure": {"cell": {"a": 8.188, "b": 6.246, "c": 10.926}, "sites": [["Cs", "4c", 0.0126, 0.25, 0.2007], ["Cs", "4c", 0.3241, 0.25, 0.9089], ["S", "4c", 0.2596, 0.25, 0.5825], ["O", "4c", 0.2015, 0.25, 0.4512], ["O", "4c", 0.443, 0.25, 0.5877], ["O", "8d", 0.1942, 0.053, 0.6457]], "relaxed_in": "rVV10", "starting_structure": "a measured one from the Crystallography Open Database"}, "notes_on_the_results": {"notes": ["Optical vibrations at Γ in cm⁻¹, each with the element that has the largest share of its kinetic energy: 41 (77% Cs), 46 (84% Cs), 50 (76% Cs), 53 (87% Cs), 53 (88% Cs), 56 (92% Cs), 57 (85% Cs), 57 (90% Cs), 59 (83% Cs), 61 (96% Cs), 62 (98% Cs), 63 (86% Cs), 64 (98% Cs), 66 (92% Cs), 69 (100% Cs), 73 (94% Cs), 73 (83% Cs), 74 (95% Cs), 76 (98% Cs), 86 (90% Cs), 88 (74% O), 89 (88% Cs), 89 (79% O), 103 (80% O), 104 (81% O), 104 (69% O), 105 (82% O), 111 (71% O), 112 (92% O), 113 (97% O), 115 (94% O), 115 (59% O), 116 (88% O), 119 (51% O), 119 (59% O), 120 (97% O), 125 (64% O), 126 (61% O), 126 (73% O), 127 (65% O), 129 (73% O), 131 (70% O), 133 (81% O), 134 (64% O), 142 (67% O), 411 (100% O), 414 (100% O), 414 (100% O), 416 (100% O), 417 (100% O), 418 (100% O), 419 (100% O), 419 (100% O), 563 (78% O), 564 (78% O), 566 (79% O), 568 (78% O), 568 (78% O), 568 (78% O), 569 (78% O), 569 (78% O), 571 (80% O), 571 (78% O), 573 (79% O), 579 (81% O), 892 (100% O), 892 (100% O), 892 (100% O), 893 (100% O), 997 (54% O), 1004 (54% O), 1004 (54% O), 1005 (54% O), 1005 (54% O), 1007 (54% O), 1007 (54% O), 1019 (55% O), 1031 (54% O), 1035 (54% O), 1052 (54% O), 1053 (54% O). In a polar crystal these are the transverse frequencies.", "Each element's frequency in cm⁻¹, if one of its atoms moved in every primitive cell, all in step, with the other atoms held, as a root mean square over sites and directions: Cs 72, S 741 and O 552. The root mean square of all the frequencies at Γ, with the three acoustic ones as zero, is 504 cm⁻¹."]}, "run_times": {"this_calculation": ["VASP, rVV10 forces in one displaced cell for Γ phonons, 26 runs (28 atoms, 24 k-points): 4.1 to 8.2 min each on 16 vCPUs, summing to 2.5 h."]}}